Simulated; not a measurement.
{"formula": "Ni2GeP", "space_group": "Pbcm", "property": "optical response and colour of a metal", "method": {"name": "r²SCAN", "program": "dft", "known_error": "In our tests on 21 metals, its reflectance near 633 nm missed the measured one by 4 percentage points in the median, but by 19 to 28 in copper, TiN and AuAl₂, and in an earlier test by 38 in VN."}, "notes": ["The spectrum is that of independent particles, without local fields or spin–orbit coupling. The free electrons' damping isn't calculated, but taken as 0.1 eV. The transitions between bands are smeared by 0.1 eV, and their lifetimes, which would smooth peaks and dips, are left out.", "A reflectance is a flat surface's at normal incidence, and the colour is that of its mirror reflection in daylight. They and ε are means over polarisations. The film is free-standing and has that mean ε, and the sunlight is AM1.5G. The sphere is far smaller than the wavelength, and a value for a range is a mean over photon energy.", "The lowest plasmon is taken as the first energy at which ε₁ rises through zero with an ε₂ under 2, or under 5 if that zero is sharp. The strongest peak of energy loss can lie far higher. Over 8 eV ε₁ often grazes zero, so the plasmon can be many eV wide, and another zero could have counted. Its energy hasn't been tested against measurement."], "values": {"unscreened_plasma_energy_of_free_electrons_eV": 5.48, "least_unscreened_plasma_energy_over_polarisations_eV": 5.08, "polarisation_of_plasmon_and_onset": "along b", "lowest_plasmon_eV": 19.8, "interband_onset_eV": null, "reflectance_percent": {"450 nm": 46, "550 nm": 58, "633 nm": 61, "650 nm": 61}, "permittivity_at_633_nm": {"ε1": -7.0, "ε2": 16}, "interband_ε2": {"0.5 eV": 73, "0.75 eV": 33, "1 eV": 24, "1.25 eV": 21, "1.5 eV": 19, "2 eV": 16, "3 eV": 8.9, "5 eV": 12}, "plasmonic_quality_−ε1/ε2_at_633_nm": 0.42, "colour_CIELAB": {"L*": 81, "a*": -2, "b*": 11, "C*": 11}, "sunlight_absorbed_by_an_opaque_piece_percent": 36, "daylight_through_a_10_nm_film_percent": 30, "width_of_hyperbolic_range_eV": 0.0, "absorption_of_a_small_sphere_in_water_um2_per_um3": {"400 to 700 nm": 21, "700 to 1350 nm": 5.8}, "mean_interband_ε2_from_800_to_2500_nm": 29}, "structure": {"cell": {"a": 6.982, "b": 6.023, "c": 4.932}, "sites": [["Ni", "4c", 0.1054, 0.25, 0], ["Ni", "4c", 0.6497, 0.25, 0], ["Ge", "4d", 0.3808, 0.0937, 0.25], ["P", "4d", 0.1261, 0.5735, 0.25]], "relaxed_in": "r²SCAN", "starting_structure": "a calculated one from the Materials Project"}, "ground_state": {"method": "r²SCAN", "program": "dft", "energy_above_hull_meV_per_atom": 30, "magnetic_order": "none"}, "notes_on_the_results": {"notes": ["The DFT code found the electrons' ground state again for the spectrum, with its own PAW datasets, at the structure that an earlier build had relaxed. The spectrum's ε₁ includes, at each photon energy, the part from the empty bands above those that are summed, and from the atoms' cores where their datasets allow that.", "The free electrons' plasma energy is 5.48 eV (5.1 along a, 5.9 along b and 5.4 along c). The plasmon is given for light polarised along b, where the crystal conducts best. That polarisation's ε₁ first rises through zero at 3.07 eV, but with an ε₂ of 8.8 that is too damped to count as a plasmon. The lowest zero that is sharp, or has little loss, is the plasmon at 19.80 eV.", "Up to 8 eV, the mean ε₂ of the transitions between bands has a local peak of 14 at 4.4 eV. For light polarised along b, the ε₂ of the transitions between bands is already over 1 at 0.3 eV, the lowest energy that is looked at, so no onset is given. A clear window, in which it stays under 1 just above the plasmon, is looked for only where the plasmon lies under 5 eV.", "At 633 nm, by axis, ε is −12 + 17i along a, −12 + 15i along b and 3.0 + 17i along c. Depending on the polarisation, it reflects 68% along a, 68% along b and 48% along c, a contrast of 20 points.", "Between 0.5 and 5 eV, a small sphere of it in water absorbs with its most prominent peak at 2.85 eV, where its cross-section for each volume is 31 μm² per μm³ and ε is −1.7 + 8.6i for the polarisation that absorbs most. By 5 eV that cross-section has risen further, to 44. The sphere's plasmon needs ε₁ near −3.5 and a small ε₂.", "From 1.49 eV to 3.11 eV, ε₁ is negative for one polarisation and positive for another, and that is the widest of several such stretches. But to count as hyperbolic it has to be larger in size than ε₂ in both, and no such range is 0.05 eV wide. Within that stretch it comes nearest at 1.72 eV, where ε is −14 + 21i along a, −15 + 21i along b and 4.4 + 14i along c.", "The remaining notes are on the crystal's structure and ground state.", "The crystal's relaxation began in space group Pbca with 32 atoms in the primitive cell, and ended within 0.03 Å of the higher symmetry of space group Pbcm.", "Another structure of this formula, one from Alexandria in space group Pbca, lies 22 meV per atom below the crystal."]}, "run_times": {"this_property": ["r²SCAN single point with independent-particle optics (16 atoms, 280 k-points, 108 empty bands, k·p interpolation between 140 of the k-points): 81 s on 16 vCPUs (Intel Xeon)."]}}